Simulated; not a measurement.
{"material": "amorphous Dy₀.₈Zn₀.₂O₁.₄ on InP", "family": "amorphous insulators on silicon, germanium and other cubic channels", "design": {"channel": "InP", "host": "Dy", "guest": "Zn", "share": 0.2, "nitrogen": 0}, "what": "one periodic stack of amorphous Dy₀.₈Zn₀.₂O₁.₄ and InP(001), with two interfaces", "formula": "Dy48In48Zn12O96P40", "method": "A stack is periodic, with two abrupt interfaces on InP(001), and has no native oxide, interlayer, hydrogen or fixed charge. Both of the channel's faces end in In. The insulator has just enough extra anions to take the electrons of the faces' cut bonds. The insulator was melted and quenched between the faces by the learned potential PET-MAD, with every mass set to 25 u, under restraints that keep the channel whole, its back bonds free of anions, the anions apart and the film unpolarised. Then r²SCAN relaxed it for up to about eight steps at one k-point, with the channel's inner planes held, and lined up the two sides by the potentials at their atoms. The insulator's edges are medians over 6 cells of the glass alone, which PET-MAD quenched and r²SCAN relaxed. They are from PBE0 with 1/ε∞ of exact exchange, in one snapshot of PET-MAD's zero-point and 300 K vibrations. The channel's edges are HSE06's at r²SCAN's lattice, with the valence edge raised as spin–orbit coupling raises r²SCAN's. The code is our DFT code, but for the channel's lattice and spin–orbit shift and the glass's ε∞, which are VASP's.", "check_against_measurements": {"summary": "This method failed its check, against internal photoemission from one group on 12 channels and photoemission from seven groups on silicon. Between channels, a change in the insulator's conduction edge over the channel's valence edge was 0.68 eV off (root mean square), where 0.5 was allowed and predicting no change gives 0.70. A change of insulator was 0.69 eV off for electrons, against 0.64, and 0.87 for holes, against 0.92. Without silica, both were about twice as far off as predicting no change. Against internal photoemission, the conduction edges of insulators other than silica lay 0.5 eV too low on silicon, on average, and 0.5 eV too high on germanium. Barriers for holes were 0.7 eV too high on average, and Al₂O₃'s and HfO₂'s on silicon 0.9 to 2.3 eV too high. Nine of the alloy channels weren't compared, SiGe among them. The channel's gap, which the barrier for electrons subtracts, is unchecked, as are the density, the permittivity and the bonds.", "properties": {}}, "known_limit": "Where our DFT code holds a lanthanide's 4f shell in the core, it uses pslibrary's PAW files with an added f projector. That projector was set by agreement with VASP, so a repeat in VASP isn't wholly independent.", "caveats": ["The potential feels no long-range field, and it sets where the ions near the interface end up, and so the interface's dipole. Melting eight pairs again in r²SCAN moved their mean barriers by up to 0.7 eV, and the standard errors leave that out.", "A stack has a gap if r²SCAN gives it over 0.3 eV at its one k-point. The others are averaged in, and the mean is unsound if they are the majority.", "The learned potential treated Dy as Y. DFT has Dy with its 4f shell in the core, so the edges leave out any 4f levels.", "By our own rule, a cell is partly crystallised if its cations' strongest Bragg peak is over half a perfect crystal's. Glassy ones have 0.15 to 0.4 of it, and some lie between.", "The hybrid's gaps of these glasses can miss those of real films by about 2 eV either way. Silica's is 9.9 eV against a measured 8.9 (Afanas'ev and Stesmans, 2000)."], "this_stack": {"electron_barrier_ev": 2.002, "hole_barrier_ev": 1.758, "r2scan_gap_at_one_k_point_ev": 1.712}, "mean_of_all_stacks": {"electron_barrier_ev": 1.962, "hole_barrier_ev": 1.799, "percent_with_a_gap": 100.0}, "partly_crystallised": false, "strongest_bragg_peak_of_the_cations": 0.331, "mean_atom_of_the_channel_faces": {"bonds_to_insulator_anions": 2.25, "bonds_to_insulator_cations": 0.125, "bonds_along_the_face": 0.0, "share_with_under_four_bonds": 0.0}, "largest_force_left_ev_angstrom": 0.066, "quench_ps": 13.8, "structure_from_learned_potential": {"lattice_angstrom": [[11.81, 0.0, 0.0], [0.0, 11.81, 0.0], [0.0, 0.0, 33.042]], "sites_fractional": [["In", 0.9744, 0.0013, 0.4507], ["In", 0.2648, 0.2532, 0.4426], ["In", 0.9835, 0.4703, 0.4637], ["In", 0.2747, 0.766, 0.4441], ["In", 0.5038, 0.9971, 0.4573], ["In", 0.7475, 0.272, 0.4424], ["In", 0.4893, 0.509, 0.4563], ["In", 0.7659, 0.7529, 0.4409], ["P", 0.1204, 0.3777, 0.4061], ["P", 0.3919, 0.1197, 0.4034], ["P", 0.1248, 0.8883, 0.4074], ["P", 0.3853, 0.6278, 0.4017], ["P", 0.6155, 0.3913, 0.4018], ["P", 0.8698, 0.1315, 0.4023], ["P", 0.6272, 0.8796, 0.4036], ["P", 0.8883, 0.6093, 0.4062], ["In", 0.0034, 0.2529, 0.3581], ["In", 0.2535, 0.0045, 0.3589], ["In", 0.0045, 0.751, 0.3605], ["In", 0.2488, 0.5007, 0.3593], ["In", 0.5044, 0.2534, 0.3574], ["In", 0.7495, 0.0014, 0.3571], ["In", 0.5067, 0.7547, 0.357], ["In", 0.7527, 0.503, 0.3577], ["P", 0.125, 0.125, 0.3127], ["P", 0.375, 0.375, 0.3127], ["P", 0.125, 0.625, 0.3127], ["P", 0.375, 0.875, 0.3127], ["P", 0.625, 0.125, 0.3127], ["P", 0.875, 0.375, 0.3127], ["P", 0.625, 0.625, 0.3127], ["P", 0.875, 0.875, 0.3127], ["In", 0.0, 0.0, 0.2681], ["In", 0.25, 0.25, 0.2681], ["In", 0.0, 0.5, 0.2681], ["In", 0.25, 0.75, 0.2681], ["In", 0.5, 0.0, 0.2681], ["In", 0.75, 0.25, 0.2681], ["In", 0.5, 0.5, 0.2681], ["In", 0.75, 0.75, 0.2681], ["P", 0.125, 0.375, 0.2234], ["P", 0.375, 0.125, 0.2234], ["P", 0.125, 0.875, 0.2234], ["P", 0.375, 0.625, 0.2234], ["P", 0.625, 0.375, 0.2234], ["P", 0.875, 0.125, 0.2234], ["P", 0.625, 0.875, 0.2234], ["P", 0.875, 0.625, 0.2234], ["In", 0.0, 0.25, 0.1787], ["In", 0.25, 0.0, 0.1787], ["In", 0.0, 0.75, 0.1787], ["In", 0.25, 0.5, 0.1787], ["In", 0.5, 0.25, 0.1787], ["In", 0.75, 0.0, 0.1787], ["In", 0.5, 0.75, 0.1787], ["In", 0.75, 0.5, 0.1787], ["P", 0.125, 0.125, 0.134], ["P", 0.375, 0.375, 0.134], ["P", 0.125, 0.625, 0.134], ["P", 0.375, 0.875, 0.134], ["P", 0.625, 0.125, 0.134], ["P", 0.875, 0.375, 0.134], ["P", 0.625, 0.625, 0.134], ["P", 0.875, 0.875, 0.134], ["In", 0.9989, 0.0031, 0.0883], ["In", 0.2481, 0.251, 0.0894], ["In", 0.9988, 0.5007, 0.0901], ["In", 0.2512, 0.7504, 0.086], ["In", 0.4997, 0.9976, 0.0898], ["In", 0.7425, 0.2623, 0.0902], ["In", 0.497, 0.5046, 0.0865], ["In", 0.7485, 0.7495, 0.088], ["P", 0.1156, 0.3676, 0.0451], ["P", 0.3847, 0.1355, 0.045], ["P", 0.1383, 0.8982, 0.0399], ["P", 0.3586, 0.6088, 0.0383], ["P", 0.6414, 0.3978, 0.0399], ["P", 0.8624, 0.1316, 0.0485], ["P", 0.6099, 0.8631, 0.0425], ["P", 0.8753, 0.6214, 0.0442], ["In", 0.972, 0.2602, 0.0015], ["In", 0.3062, 0.0028, 0.992], ["In", 0.017, 0.7435, 0.0089], ["In", 0.2047, 0.4892, 0.9909], ["In", 0.5193, 0.2597, 0.0023], ["In", 0.7167, 0.0224, 0.0074], ["In", 0.4796, 0.7422, 0.9944], ["In", 0.787, 0.4917, 0.9845], ["Dy", 0.7851, 0.235, 0.5399], ["O", 0.9215, 0.7601, 0.6994], ["Dy", 0.5297, 0.4785, 0.7025], ["Dy", 0.278, 0.0436, 0.8727], ["O", 0.4412, 0.3142, 0.701], ["Dy", 0.7946, 0.8195, 0.9287], ["O", 0.6079, 0.0545, 0.6263], ["O", 0.1901, 0.4118, 0.7194], ["O", 0.9765, 0.9512, 0.6434], ["Dy", 0.2718, 0.542, 0.7615], ["O", 0.5924, 0.3672, 0.8416], ["Dy", 0.2422, 0.8419, 0.7021], ["Dy", 0.8332, 0.0821, 0.8447], ["O", 0.354, 0.848, 0.9699], ["Dy", 0.7575, 0.3535, 0.8023], ["O", 0.4204, 0.9348, 0.5697], ["O", 0.7334, 0.1629, 0.7902], ["O", 0.1866, 0.2199, 0.7742], ["O", 0.9346, 0.8342, 0.5638], ["O", 0.381, 0.378, 0.5583], ["O", 0.9659, 0.0907, 0.5055], ["O", 0.6357, 0.1723, 0.7012], ["O", 0.3636, 0.8402, 0.7518], ["Dy", 0.7651, 0.4909, 0.6248], ["O", 0.518, 0.863, 0.6716], ["Dy", 0.0308, 0.7117, 0.7504], ["O", 0.1937, 0.6604, 0.7132], ["O", 0.8819, 0.3255, 0.7545], ["Dy", 0.2147, 0.7707, 0.9268], ["O", 0.0963, 0.4017, 0.509], ["Dy", 0.1584, 0.5325, 0.6647], ["O", 0.2076, 0.6691, 0.8037], ["Zn", 0.2098, 0.2707, 0.8317], ["O", 0.9041, 0.9474, 0.8901], ["O", 0.0902, 0.7108, 0.8827], ["Dy", 0.2981, 0.2734, 0.9217], ["Zn", 0.9437, 0.9394, 0.7044], ["O", 0.168, 0.6492, 0.4732], ["Dy", 0.8203, 0.0653, 0.6288], ["Zn", 0.769, 0.7016, 0.6993], ["Dy", 0.0544, 0.3597, 0.7661], ["O", 0.2113, 0.9417, 0.822], ["O", 0.0941, 0.8818, 0.7348], ["Zn", 0.6272, 0.999, 0.6978], ["O", 0.1562, 0.6139, 0.5558], ["Zn", 0.4089, 0.0156, 0.7473], ["Dy", 0.2566, 0.5157, 0.5086], ["O", 0.52, 0.7156, 0.8202], ["Dy", 0.5429, 0.0457, 0.918], ["Dy", 0.7563, 0.7524, 0.8133], ["Dy", 0.1149, 0.0447, 0.7689], ["O", 0.7936, 0.6769, 0.635], ["Dy", 0.0003, 0.9962, 0.9435], ["O", 0.6474, 0.5754, 0.5806], ["O", 0.4474, 0.596, 0.7447], ["O", 0.6147, 0.2358, 0.5705], ["Zn", 0.6781, 0.2916, 0.8868], ["Zn", 0.5282, 0.4844, 0.9442], ["Zn", 0.9966, 0.633, 0.9279], ["O", 0.8363, 0.9576, 0.9712], ["O", 0.6699, 0.1972, 0.492], ["O", 0.5616, 0.9596, 0.7508], ["O", 0.3894, 0.1697, 0.6368], ["O", 0.207, 0.1463, 0.4879], ["Dy", 0.5333, 0.7679, 0.7331], ["Dy", 0.5876, 0.0439, 0.8123], ["Dy", 0.1244, 0.0623, 0.6287], ["O", 0.7782, 0.0424, 0.5598], ["Dy", 0.4222, 0.9862, 0.6334], ["Dy", 0.6068, 0.7383, 0.625], ["O", 0.1775, 0.8605, 0.5405], ["O", 0.5982, 0.4407, 0.5002], ["O", 0.2787, 0.0449, 0.7159], ["O", 0.3583, 0.2262, 0.8615], ["Dy", 0.2501, 0.7608, 0.5903], ["O", 0.984, 0.4779, 0.6375], ["O", 0.4525, 0.1054, 0.5097], ["O", 0.9858, 0.0922, 0.725], ["O", 0.4363, 0.3574, 0.9576], ["Dy", 0.0914, 0.2139, 0.5331], ["O", 0.4604, 0.1637, 0.7807], ["Dy", 0.2758, 0.2389, 0.7108], ["O", 0.6051, 0.1265, 0.9753], ["O", 0.7076, 0.7367, 0.751], ["Zn", 0.9981, 0.3023, 0.6382], ["O", 0.617, 0.4062, 0.7552], ["O", 0.6752, 0.4246, 0.928], ["Zn", 0.4508, 0.296, 0.821], ["Dy", 0.7424, 0.532, 0.5226], ["Dy", 0.2754, 0.2959, 0.6066], ["O", 0.1744, 0.3998, 0.9377], ["O", 0.5921, 0.4213, 0.6401], ["O", 0.982, 0.1267, 0.5883], ["O", 0.7154, 0.7167, 0.8786], ["O", 0.8509, 0.2349, 0.6534], ["O", 0.2182, 0.1245, 0.5735], ["Dy", 0.5618, 0.2337, 0.644], ["O", 0.6917, 0.7041, 0.4981], ["O", 0.1547, 0.9395, 0.908], ["Dy", 0.5287, 0.7686, 0.8878], ["Dy", 0.5423, 0.5282, 0.8037], ["O", 0.3659, 0.3789, 0.4724], ["Zn", 0.5499, 0.2514, 0.7429], ["O", 0.3809, 0.8713, 0.4809], ["Dy", 0.0504, 0.74, 0.5139], ["O", 0.2498, 0.9112, 0.6376], ["Dy", 0.0124, 0.3281, 0.9011], ["O", 0.1527, 0.1968, 0.8824], ["O", 0.3444, 0.7558, 0.8829], ["O", 0.8458, 0.3667, 0.4846], ["Dy", 0.0613, 0.579, 0.8364], ["Dy", 0.8201, 0.1717, 0.7249], ["O", 0.8966, 0.8499, 0.4751], ["Dy", 0.4682, 0.5097, 0.592], ["O", 0.0189, 0.1775, 0.95], ["O", 0.7878, 0.9948, 0.6901], ["O", 0.5209, 0.6439, 0.9433], ["O", 0.8233, 0.6311, 0.946], ["O", 0.127, 0.6365, 0.9712], ["O", 0.7283, 0.9329, 0.8264], ["O", 0.4198, 0.612, 0.5078], ["O", 0.9879, 0.0295, 0.8157], ["O", 0.9502, 0.7421, 0.8116], ["O", 0.83, 0.4142, 0.5692], ["Dy", 0.5015, 0.2861, 0.5157], ["Dy", 0.0165, 0.485, 0.5672], ["O", 0.9121, 0.386, 0.9642], ["O", 0.7392, 0.5433, 0.8208], ["Dy", 0.3336, 0.7938, 0.8173], ["O", 0.9562, 0.5133, 0.8883], ["O", 0.434, 0.6954, 0.5928], ["O", 0.6384, 0.8404, 0.5733], ["O", 0.0958, 0.3904, 0.8329], ["O", 0.3143, 0.4719, 0.6342], ["O", 0.3513, 0.093, 0.9379], ["O", 0.6108, 0.9283, 0.5017], ["O", 0.0427, 0.5391, 0.7703], ["O", 0.1015, 0.3336, 0.5863], ["O", 0.4591, 0.9666, 0.8612], ["Dy", 0.2925, 0.0093, 0.5254], ["Dy", 0.0408, 0.8763, 0.8503], ["Dy", 0.7726, 0.5397, 0.8869], ["O", 0.6136, 0.6385, 0.683], ["Zn", 0.9556, 0.9968, 0.5541], ["Dy", 0.5035, 0.7748, 0.5275], ["O", 0.9317, 0.5884, 0.5152], ["O", 0.8426, 0.2881, 0.8634], ["O", 0.6513, 0.1316, 0.8761], ["O", 0.151, 0.2292, 0.6579], ["Dy", 0.771, 0.8587, 0.529], ["O", 0.1249, 0.7014, 0.634], ["Dy", 0.9559, 0.7701, 0.6315], ["O", 0.9886, 0.8011, 0.9509], ["O", 0.377, 0.4365, 0.8026], ["O", 0.6146, 0.8837, 0.9309], ["Dy", 0.5859, 0.0403, 0.5566]]}, "structure_after_r2scan": {"lattice_angstrom": [[11.81, 0.0, 0.0], [0.0, 11.81, 0.0], [0.0, 0.0, 33.042]], "sites_fractional": [["In", 0.9749, 0.9992, 0.4512], ["In", 0.2639, 0.2527, 0.4431], ["In", 0.9838, 0.4697, 0.4645], ["In", 0.275, 0.7641, 0.4455], ["In", 0.5044, 0.9969, 0.4578], ["In", 0.7466, 0.2733, 0.4428], ["In", 0.4873, 0.5092, 0.4563], ["In", 0.7664, 0.7523, 0.4418], ["P", 0.1193, 0.377, 0.4066], ["P", 0.3916, 0.1197, 0.4038], ["P", 0.1252, 0.8873, 0.4079], ["P", 0.3844, 0.6284, 0.4015], ["P", 0.6143, 0.392, 0.4017], ["P", 0.8693, 0.1308, 0.403], ["P", 0.6277, 0.8795, 0.4041], ["P", 0.8877, 0.6086, 0.4065], ["In", 0.0028, 0.2519, 0.3586], ["In", 0.2533, 0.0041, 0.3593], ["In", 0.0041, 0.7504, 0.3611], ["In", 0.2481, 0.5001, 0.3598], ["In", 0.504, 0.253, 0.3576], ["In", 0.7497, 0.0014, 0.3574], ["In", 0.5071, 0.7549, 0.3572], ["In", 0.7525, 0.5028, 0.3579], ["P", 0.125, 0.125, 0.3127], ["P", 0.375, 0.375, 0.3127], ["P", 0.125, 0.625, 0.3127], ["P", 0.375, 0.875, 0.3127], ["P", 0.625, 0.125, 0.3127], ["P", 0.875, 0.375, 0.3127], ["P", 0.625, 0.625, 0.3127], ["P", 0.875, 0.875, 0.3127], ["In", 0.0, 0.0, 0.2681], ["In", 0.25, 0.25, 0.2681], ["In", 0.0, 0.5, 0.2681], ["In", 0.25, 0.75, 0.2681], ["In", 0.5, 0.0, 0.2681], ["In", 0.75, 0.25, 0.2681], ["In", 0.5, 0.5, 0.2681], ["In", 0.75, 0.75, 0.2681], ["P", 0.125, 0.375, 0.2234], ["P", 0.375, 0.125, 0.2234], ["P", 0.125, 0.875, 0.2234], ["P", 0.375, 0.625, 0.2234], ["P", 0.625, 0.375, 0.2234], ["P", 0.875, 0.125, 0.2234], ["P", 0.625, 0.875, 0.2234], ["P", 0.875, 0.625, 0.2234], ["In", 0.0, 0.25, 0.1787], ["In", 0.25, 0.0, 0.1787], ["In", 0.0, 0.75, 0.1787], ["In", 0.25, 0.5, 0.1787], ["In", 0.5, 0.25, 0.1787], ["In", 0.75, 0.0, 0.1787], ["In", 0.5, 0.75, 0.1787], ["In", 0.75, 0.5, 0.1787], ["P", 0.125, 0.125, 0.134], ["P", 0.375, 0.375, 0.134], ["P", 0.125, 0.625, 0.134], ["P", 0.375, 0.875, 0.134], ["P", 0.625, 0.125, 0.134], ["P", 0.875, 0.375, 0.134], ["P", 0.625, 0.625, 0.134], ["P", 0.875, 0.875, 0.134], ["In", 0.9996, 0.0023, 0.0881], ["In", 0.2484, 0.2504, 0.0894], ["In", 0.9986, 0.5008, 0.0897], ["In", 0.2525, 0.7494, 0.0856], ["In", 0.4999, 0.9973, 0.0893], ["In", 0.7427, 0.2618, 0.0901], ["In", 0.4967, 0.5044, 0.086], ["In", 0.7487, 0.7493, 0.0879], ["P", 0.1152, 0.3663, 0.0448], ["P", 0.3838, 0.135, 0.0443], ["P", 0.1398, 0.8981, 0.0394], ["P", 0.3579, 0.6075, 0.0373], ["P", 0.6422, 0.3976, 0.0396], ["P", 0.8616, 0.1301, 0.0485], ["P", 0.6097, 0.8622, 0.0419], ["P", 0.8744, 0.6209, 0.0435], ["In", 0.971, 0.2592, 0.0013], ["In", 0.3045, 0.0, 0.9919], ["In", 0.0175, 0.7432, 0.0083], ["In", 0.2024, 0.4876, 0.9901], ["In", 0.519, 0.2589, 0.0022], ["In", 0.7157, 0.0227, 0.0071], ["In", 0.4799, 0.7419, 0.9933], ["In", 0.7863, 0.4907, 0.9839], ["Dy", 0.7816, 0.2358, 0.5402], ["O", 0.9217, 0.7576, 0.6995], ["Dy", 0.5274, 0.4759, 0.7026], ["Dy", 0.2755, 0.0416, 0.8729], ["O", 0.441, 0.3106, 0.7002], ["Dy", 0.793, 0.8187, 0.9283], ["O", 0.6087, 0.0529, 0.6264], ["O", 0.1893, 0.4104, 0.7197], ["O", 0.9779, 0.9501, 0.6434], ["Dy", 0.2694, 0.5408, 0.7619], ["O", 0.5905, 0.3657, 0.8411], ["Dy", 0.2406, 0.8386, 0.7014], ["Dy", 0.8315, 0.0797, 0.8442], ["O", 0.354, 0.8468, 0.9688], ["Dy", 0.7554, 0.3518, 0.8025], ["O", 0.4214, 0.9337, 0.5696], ["O", 0.7323, 0.1608, 0.79], ["O", 0.1855, 0.218, 0.7743], ["O", 0.9356, 0.8325, 0.5643], ["O", 0.3787, 0.3796, 0.5583], ["O", 0.9683, 0.0874, 0.5058], ["O", 0.6371, 0.1702, 0.7011], ["O", 0.3611, 0.8392, 0.7513], ["Dy", 0.7635, 0.4916, 0.6253], ["O", 0.5182, 0.8591, 0.6714], ["Dy", 0.0306, 0.71, 0.7508], ["O", 0.1924, 0.6581, 0.7134], ["O", 0.8797, 0.3256, 0.7543], ["Dy", 0.2131, 0.7691, 0.9269], ["O", 0.0949, 0.4003, 0.5101], ["Dy", 0.1574, 0.5308, 0.6652], ["O", 0.2044, 0.6701, 0.8034], ["Zn", 0.2068, 0.2683, 0.832], ["O", 0.9023, 0.9449, 0.8893], ["O", 0.0892, 0.709, 0.8825], ["Dy", 0.296, 0.2706, 0.922], ["Zn", 0.9448, 0.9378, 0.7046], ["O", 0.1683, 0.6465, 0.4739], ["Dy", 0.822, 0.0656, 0.6292], ["Zn", 0.7682, 0.7006, 0.6991], ["Dy", 0.053, 0.358, 0.7662], ["O", 0.2086, 0.9394, 0.8221], ["O", 0.0947, 0.8801, 0.7348], ["Zn", 0.6287, 0.9964, 0.6981], ["O", 0.1542, 0.6136, 0.5564], ["Zn", 0.4067, 0.0126, 0.7468], ["Dy", 0.2568, 0.5139, 0.51], ["O", 0.5179, 0.7144, 0.8196], ["Dy", 0.5396, 0.0443, 0.918], ["Dy", 0.7552, 0.7509, 0.8133], ["Dy", 0.1144, 0.0426, 0.7691], ["O", 0.7931, 0.6771, 0.6348], ["Dy", 0.9974, 0.9959, 0.9426], ["O", 0.6478, 0.5744, 0.5808], ["O", 0.4453, 0.5942, 0.7445], ["O", 0.6129, 0.2355, 0.5703], ["Zn", 0.6769, 0.289, 0.8866], ["Zn", 0.5264, 0.4826, 0.9441], ["Zn", 0.9936, 0.6331, 0.9274], ["O", 0.8339, 0.9587, 0.97], ["O", 0.6675, 0.1984, 0.492], ["O", 0.5601, 0.9576, 0.7507], ["O", 0.3904, 0.1669, 0.6357], ["O", 0.2077, 0.1469, 0.4888], ["Dy", 0.5318, 0.7657, 0.733], ["Dy", 0.5853, 0.0431, 0.8124], ["Dy", 0.1266, 0.0618, 0.6297], ["O", 0.7788, 0.0428, 0.5597], ["Dy", 0.4231, 0.9836, 0.6334], ["Dy", 0.6054, 0.7364, 0.6249], ["O", 0.1794, 0.8578, 0.5403], ["O", 0.5971, 0.4401, 0.5002], ["O", 0.2765, 0.0441, 0.715], ["O", 0.356, 0.2237, 0.8617], ["Dy", 0.2501, 0.7595, 0.5905], ["O", 0.9827, 0.479, 0.6373], ["O", 0.4526, 0.1046, 0.51], ["O", 0.9857, 0.0915, 0.7251], ["O", 0.4345, 0.3552, 0.9573], ["Dy", 0.0906, 0.2122, 0.534], ["O", 0.4582, 0.1625, 0.7801], ["Dy", 0.2747, 0.2378, 0.7119], ["O", 0.6034, 0.1255, 0.9745], ["O", 0.7056, 0.7334, 0.751], ["Zn", 0.9987, 0.3019, 0.6383], ["O", 0.616, 0.4044, 0.7546], ["O", 0.6731, 0.4219, 0.9274], ["Zn", 0.4484, 0.294, 0.8211], ["Dy", 0.7415, 0.5305, 0.5228], ["Dy", 0.276, 0.2956, 0.6073], ["O", 0.1719, 0.3981, 0.9368], ["O", 0.5905, 0.4196, 0.6397], ["O", 0.9835, 0.1258, 0.589], ["O", 0.713, 0.7154, 0.8782], ["O", 0.8528, 0.2328, 0.6544], ["O", 0.2175, 0.1237, 0.5739], ["Dy", 0.5612, 0.2315, 0.6442], ["O", 0.6909, 0.7038, 0.4986], ["O", 0.1521, 0.9368, 0.9078], ["Dy", 0.5264, 0.7677, 0.8874], ["Dy", 0.5418, 0.5269, 0.8031], ["O", 0.3645, 0.3785, 0.4729], ["Zn", 0.5489, 0.2481, 0.7425], ["O", 0.3817, 0.8706, 0.4814], ["Dy", 0.0498, 0.7389, 0.5142], ["O", 0.2501, 0.9099, 0.637], ["Dy", 0.0102, 0.3273, 0.9015], ["O", 0.1503, 0.1941, 0.8824], ["O", 0.3413, 0.7539, 0.8825], ["O", 0.8436, 0.3676, 0.4853], ["Dy", 0.059, 0.5776, 0.8364], ["Dy", 0.8204, 0.1713, 0.725], ["O", 0.8979, 0.8469, 0.4753], ["Dy", 0.4688, 0.5075, 0.593], ["O", 0.0183, 0.1773, 0.9496], ["O", 0.7887, 0.9919, 0.6896], ["O", 0.5195, 0.6423, 0.942], ["O", 0.8212, 0.6305, 0.9455], ["O", 0.1246, 0.6349, 0.9704], ["O", 0.7265, 0.9318, 0.8258], ["O", 0.4178, 0.6136, 0.5066], ["O", 0.986, 0.0265, 0.8151], ["O", 0.9484, 0.7394, 0.8117], ["O", 0.8285, 0.4135, 0.5696], ["Dy", 0.4993, 0.2861, 0.5158], ["Dy", 0.0151, 0.4843, 0.5677], ["O", 0.9104, 0.3839, 0.9634], ["O", 0.7362, 0.5417, 0.8205], ["Dy", 0.3321, 0.7935, 0.8172], ["O", 0.9526, 0.512, 0.8878], ["O", 0.4343, 0.6934, 0.5925], ["O", 0.6389, 0.8403, 0.5736], ["O", 0.0926, 0.3886, 0.8326], ["O", 0.315, 0.4716, 0.6349], ["O", 0.3485, 0.0905, 0.9377], ["O", 0.6112, 0.9277, 0.5022], ["O", 0.0448, 0.5369, 0.7701], ["O", 0.1024, 0.3339, 0.5872], ["O", 0.4573, 0.9644, 0.8608], ["Dy", 0.2924, 0.0087, 0.5258], ["Dy", 0.0402, 0.874, 0.8502], ["Dy", 0.7694, 0.5383, 0.8868], ["O", 0.6132, 0.6348, 0.6827], ["Zn", 0.9558, 0.9957, 0.5548], ["Dy", 0.5038, 0.7749, 0.5276], ["O", 0.9314, 0.5871, 0.5152], ["O", 0.8398, 0.2857, 0.8629], ["O", 0.6486, 0.1289, 0.8755], ["O", 0.1533, 0.2285, 0.6584], ["Dy", 0.7713, 0.8582, 0.5295], ["O", 0.1267, 0.7015, 0.6351], ["Dy", 0.957, 0.7691, 0.6319], ["O", 0.9861, 0.8007, 0.9506], ["O", 0.3765, 0.4359, 0.8028], ["O", 0.6122, 0.8828, 0.9307], ["Dy", 0.5861, 0.0394, 0.557]]}, "definitions": "The barrier for holes is the channel's valence edge less the insulator's, and that for electrons is the insulator's conduction edge less the channel's. By our own rule, the glass's valence edge passes over one filled level for every 20 anions, which in oxides usually puts it 0.2 to 0.7 eV under the highest, and with nitrogen can put it further. Its conduction edge passes over up to as many empty levels that are spread over fewer than ten atoms.", "run_times": ["r²SCAN and HSE06 on the channel's crystal in our DFT code (8 atoms): 28 s on 16 vCPUs (AMD EPYC).", "melt, quench and vibrations of the glass with PET-MAD, 6 runs (108 atoms): 1,653 to 3,353 s each on 4 vCPUs (AMD EPYC).", "r²SCAN relaxation of the glass in our DFT code, 6 runs (108 atoms): 165 to 461 s each on 16 vCPUs (AMD EPYC, Intel Xeon).", "levels of the glass in our DFT code, once with HSE06 and twice with dielectric-dependent PBE0, 6 runs (108 atoms): 249 to 679 s each on 16 vCPUs (AMD EPYC, Intel Xeon).", "melt and quench of the insulator on the channel with PET-MAD, 10 runs (244 atoms): 631 to 1,243 s each on 16 vCPUs (AMD EPYC, Intel Xeon).", "r²SCAN relaxation of the stack in our DFT code, 10 runs (244 atoms): 230 to 444 s each on 16 vCPUs (AMD EPYC, Intel Xeon)."]}